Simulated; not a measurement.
{"formula": "KHg2InS4", "space_group": "I222", "property": "relaxed structure and formation energy", "method": {"name": "r²SCAN+rVV10", "program": "dft"}, "notes": ["A learned potential took the relaxation's first steps, and DFT finished it. No distortion of lower symmetry was looked for, except any that an order of spins or orbitals brings, so the crystal may be unstable against one.", "The values with spin–orbit coupling rest on a further run, with no atom moved. All the others leave it out.", "The hull is built from a list of measured and predicted phases of these elements, in the same method. Most of those were relaxed by a learned potential and then loosely by DFT, which in a few left the potential's cell as it was.", "Our list of phases has no other structure of this formula, so none was compared.", "The gap in r²SCAN+rVV10 is typically 20 to 30% too narrow, by our tests."], "values": {"formation_energy_eV_per_atom": -0.687, "energy_above_hull_meV_per_atom": 15, "cohesive_energy_eV_per_atom": 2.86, "band_gap_eV": 1.95, "gap_is_direct": false, "least_direct_gap_eV": 2.21, "density_g_per_cm3": 5.3, "volume_Å3_per_atom": 26.74, "magnetic_order": "none", "formation_energy_with_spin_orbit_eV_per_atom": -0.693, "band_gap_with_spin_orbit_eV": 1.93, "least_direct_gap_with_spin_orbit_eV": 2.2, "dimensions_of_bonding": 3, "is_polar": false, "nearest_neighbours_Å": {"Hg–S": 2.36, "In–S": 2.48, "K–S": 3.39}, "neighbours": {"K": "8 S (4 at 3.39 and 4 at 3.40 Å)", "Hg": "4 S (2 at 2.36 and 2 at 3.07 Å, the nearest two 174° apart) [HgS₄, with angles of 86, 97, 136 and 174°]", "In": "4 S at 2.48 Å [InS₄ tetrahedron]", "S": "2 Hg at 2.36 and 3.07 Å, 1 In at 2.48 Å and 2 K at 3.39 and 3.40 Å"}, "shortest_distances_of_other_pairs_Å": {"Hg–Hg": 3.11, "Hg–In": 3.69}, "lowest_mixture_of_other_formulas": [{"formula": "HgS", "space_group": "P3_221", "share_of_atoms": 0.5, "formation_energy_eV_per_atom": -0.242, "structure_is_from": "the Materials Project"}, {"formula": "KInS2", "space_group": "C2/c", "share_of_atoms": 0.5, "formation_energy_eV_per_atom": -1.162, "structure_is_from": "the Materials Project"}], "energy_above_that_mixture_meV_per_atom": 15}, "structure": {"cell": {"a": 6.696, "b": 7.714, "c": 8.283}, "sites": [["K", "2a", 0, 0, 0], ["Hg", "4j", 0, 0.5, 0.1877], ["In", "2c", 0, 0, 0.5], ["S", "8k", 0.218, 0.1834, 0.3281]], "relaxed_in": "r²SCAN+rVV10", "before_relaxation": {"source": "a calculated one from the Alexandria database", "space_group": "I222", "cell": {"a": 6.739, "b": 7.926, "c": 8.699}, "sites": [["K", "2a", 0, 0, 0], ["Hg", "4j", 0, 0.5, 0.1848], ["In", "2c", 0, 0, 0.5], ["S", "8k", 0.2164, 0.179, 0.3313]]}}, "notes_on_the_results": {"notes": ["Through its 4 S, Hg shares corners with 4 Hg (Hg–S–Hg 147°) and 4 In. Through its 4 S, In shares corners with 8 Hg. That count leaves out K.", "The formation energy is relative to bcc K, solid Hg, fcc In and orthorhombic S₈.", "No moments survive from a start with parallel spins.", "The band gap is indirect, from the zone-boundary point k = (0, 0, 1) to Γ. The least direct gap lies at Γ. Here k is in the reciprocal axes of the conventional cell."], "on_the_method": {"known_error": "On compounds with a large volume per atom in our tests, it missed measured formation enthalpies by 0.06 eV per atom and volumes by 1.7% on average. Its competing phases and elements may have used any of our builds. Put on one zero, their energies agreed within 0.13 meV per atom in nine of ten, but about one magnetic run in fifty ended in another state."}}, "run_times": {"relaxation_and_ground_state": ["The learned potential PET-MAD, first guess at the structure, which DFT may not use (8 atoms): 10 s on 4 vCPUs (Intel Xeon).", "r²SCAN+rVV10 single point, 3 runs (8 atoms): from 10 s (3×3×3 k-mesh) to 36 s (192 k-points) on 4 vCPUs (Intel Xeon), summing to 64 s.", "r²SCAN+rVV10 relaxation (8 atoms, 45 k-points, 6 steps): 28 s on 4 vCPUs (Intel Xeon).", "r²SCAN+rVV10 single point with band energies, 2 runs (8 atoms, 45 k-points): 11 s (bands at 8 k-points) and 42 s (bands at 51 k-points) on 4 vCPUs (Intel Xeon).", "r²SCAN+rVV10+SOC single point with band energies (8 atoms, 3×3×3 k-mesh, bands at 10 k-points): 5 s on 16 vCPUs (AMD EPYC).", "Together these used 12 vCPU-minutes."]}}